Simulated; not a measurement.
{"formula": "C4H5O2N3", "space_group": "P2_1", "property": "effective masses", "method": {"name": "r²SCAN+rVV10 without spin–orbit coupling or phonons, as the bare bands' conductivity masses, averaged over each edge's carriers at 300 K", "program": "The DFT code and BoltzTraP2 26.3.1"}, "notes": ["A carrier's mass is the harmonic mean over directions.", "The distance to the next band is the least at one k-point, among the states within 0.1 eV of the edge.", "Values are capped at 50 mₑ. A heavier mass is only rough, and the interpolation's noise can make it far too light.", "Coordinates of k are in the reciprocal axes of the conventional cell.", "The remaining notes are on the crystal's structure and ground state.", "In a crystal of molecules, the gap in r²SCAN+rVV10 was typically 35 to 45% narrower than by G₀W₀ in our tests."], "caution": "Some of these results are doubtful; see the notes after them.", "values": {"electron_mass_mₑ": 2.5, "electron_masses_by_direction_mₑ": {"along b": 1.6, "along a": 1.7, "along c": "over 50"}, "electron_density_of_states_mass_mₑ": 3.3, "effective_density_of_conduction_states_at_300_K_per_cm3": 1.5e+20, "conduction_bottom_at": "zone-boundary point k = (0.5, 0, −0.5)", "distance_to_the_next_conduction_band_eV": 0.46, "hole_mass_mₑ": 4.0, "hole_masses_by_direction_mₑ": {"along a": 1.6, "along b": 11, "along c": "over 50"}, "hole_density_of_states_mass_mₑ": 5.0, "effective_density_of_valence_states_at_300_K_per_cm3": 2.8e+20, "valence_top_at": "zone-boundary point k = (0.5, 0, 0)", "distance_to_the_next_valence_band_eV": 0.02}, "structure": {"cell": {"a": 4.565, "b": 4.935, "c": 10.511, "beta": 90.55}, "sites": [["C", "2a", 0.0541, 0, 0.1235], ["C", "2a", 0.0562, 0.391, 0.6767], ["C", "2a", 0.1282, 0.5714, 0.7764], ["C", "2a", 0.3487, 0.7872, 0.775], ["H", "2a", 0.0767, 0.0819, 0.0292], ["H", "2a", 0.1336, 0.2077, 0.5084], ["H", "2a", 0.2794, 0.5582, 0.318], ["H", "2a", 0.3547, 0.48, 0.5468], ["H", "2a", 0.3842, 0.6712, 0.1203], ["O", "2a", 0.3858, 0.9211, 0.876], ["O", "2a", 0.4868, 0.8223, 0.6712], ["N", "2a", 0.1557, 0.7261, 0.2819], ["N", "2a", 0.1599, 0.3846, 0.5562], ["N", "2a", 0.2207, 0.7947, 0.1605]], "relaxed_in": "r²SCAN+rVV10", "starting_structure": "a measured one from the Crystallography Open Database"}, "ground_state": {"method": "r²SCAN+rVV10", "program": "dft", "energy_above_hull_meV_per_atom": 168, "magnetic_order": "none"}, "notes_on_the_results": {"notes": ["The conduction band comes within 0.02 eV of its bottom at the zone-boundary point k = (0.5, 0, 0) too.", "Electrons, whose edge lies at the zone-boundary point k = (0.5, 0, −0.5): 1.61 mₑ along b, 1.68 along a and 1400 along c, with a harmonic mean of 2.47. Their band comes within 0.02 eV of that edge at the zone-boundary point k = (0.5, 0, 0), where the gap counts as direct. Their density-of-states mass, with all bands and valleys, is 3.34 mₑ. At the edge's own wavevector, the next band lies 0.52 eV higher. Among the states within 0.1 eV of the edge, that vertical distance falls to about 0.46 eV.", "Holes, whose edge lies at the zone-boundary point k = (0.5, 0, 0): 1.58 mₑ along a, 10.6 along b and 56 along c, with a harmonic mean of 4.03. Their density-of-states mass, with all bands and valleys, is 5.01 mₑ. At the edge's own wavevector, the next band lies 0.09 eV lower. Among the states within 0.1 eV of the edge, that vertical distance falls to about 0.02 eV.", "The remaining notes are on the crystal's structure and ground state.", "Its volume ends 8% smaller than in the measured structure from which it began. The calculation leaves out thermal and zero-point expansion.", "Learned potentials relaxed some other structures of this formula and put them higher, and DFT didn't calculate them, so one may still be lower."], "on_the_method": {"known_error": "We have no test on crystals of molecules or on bands as narrow as its holes', whose masses depend strongly on the functional, and whose real carriers often hop as small polarons."}}, "run_times": {"this_property": ["r²SCAN+rVV10 single point with band energies, 5 runs (28 atoms, 40 k-points): from 11 s (bands at 66 k-points) to 19 s (bands at 320 k-points) on 16 vCPUs (AMD EPYC), summing to 79 s.", "BoltzTraP2, band interpolation and Boltzmann transport (28 atoms, 3 bands, 542 irreducible k-points): 6 s on 4 vCPUs (AMD EPYC).", "Together these used 21 vCPU-minutes."]}}